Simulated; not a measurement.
{"formula": "Ba4Hf3S10", "space_group": "I4/mmm", "property": "vacancy", "of": {"defect": "Hf vacancy", "charge": 0}, "method": {"name": "r²SCAN+rVV10 supercell, relaxed in a fixed cell", "program": "dft", "known_error": "In 25 pure metals the vacancy's energy was 0.3 eV from the measured one on average and up to 1.1 eV off, and five vacancies other than O's in compounds with a gap were 0.2 to 1.1 eV too low; no alloy or metallic compound was checked, and of magnetic compounds only two oxides, whose O vacancies were 0.3 and 0.9 eV too high."}, "notes": ["Only the neutral defect was calculated, though in a crystal with a gap a charged one may cost less.", "An element's sites are numbered in the order in which the structure lists them.", "The values leave out spin–orbit coupling."], "caution": "The crystal's structure or ground state is in some doubt; see the notes after the results.", "values": {"formation_energy_with_its_atom_put_in_its_element_eV": null, "element_as": null, "change_of_net_moment_muB": null}, "structure": {"cell": {"a": 4.962, "c": 35.46}, "sites": [["Ba", "4e", 0, 0, 0.2999], ["Ba", "4e", 0, 0, 0.4322], ["Hf", "2a", 0, 0, 0], ["Hf", "4e", 0, 0, 0.1425], ["S", "4c", 0, 0.5, 0], ["S", "4e", 0, 0, 0.0703], ["S", "4e", 0, 0, 0.2125], ["S", "8g", 0, 0.5, 0.1389]], "relaxed_in": "r²SCAN+rVV10", "starting_structure": "a calculated one from the Materials Project"}, "ground_state": {"method": "r²SCAN+rVV10", "program": "dft", "energy_above_hull_meV_per_atom": 10, "magnetic_order": "none"}, "notes_on_the_results": {"notes": ["Its energy isn't settled. Of the 66 atoms over 5.1 Å away, it moves 3 by more than the 0.5 Å that is allowed. The largest such move is S's 0.65 Å, so the supercell may be too small for it, or the crystal unstable. The crystal itself has a lower form, into which the defect lets it relax. With the atom put back, the supercell of 85 atoms relaxes to 3 meV per atom under the crystal, or 0.24 eV in all. There S has moved furthest, by 0.43 Å, and to within 0.1 Å the space group is P1. In a supercell of 85 atoms that repeats every 11.1 Å, the calculation gave 7.33 eV for the vacancy on Hf1, against hcp Hf (space group P6_3/mmc). The vacancy is set against the supercell relaxed without it, which lies 0.24 eV under the undistorted crystal. A lone vacancy's energy in this crystal may be very different, so nothing here counts as a value. A learned potential (PET-OMat) finds the crystal itself ready to distort, as DFT does, so DFT started from the undistorted crystal. There was no general search for other minima, and one may be lower. 14 further starting structures for DFT had a new bond or two between the vacancy's anions, or one anion moved into the empty site. One of the first kind gave the lowest form. Its lead over the other forms may include the crystal's own gain.", "The remaining notes are on the crystal's structure and ground state.", "At its size, the gap in r²SCAN+rVV10 is typically 20 to 40% too narrow, by our tests, and can be under half the real one."]}, "run_times": {"this_property": ["The learned potential PET-OMat, relaxations of a supercell with a vacancy (84 atoms, 2 defect positions): 64 s on 16 vCPUs (Intel Xeon).", "r²SCAN+rVV10 relaxation in a fixed cell, 18 runs (6 k-points): from 41 s (84 atoms, 5 steps) to 4.7 min (84 atoms, 17 steps) on 16 vCPUs, summing to 51 min.", "r²SCAN+rVV10 relaxation in a fixed cell, 2 runs (84 atoms, 6 k-points): 9 s (10 steps) and 10 s (14 steps) on one H100 GPU.", "r²SCAN+rVV10 single point, 29 runs: from 42 s to 3.1 min (both of those: 84 atoms, 6 k-points, spin-polarised) on 16 vCPUs, summing to 45 min.", "r²SCAN+rVV10 single point, 8 runs (84 atoms, 6 k-points, spin-polarised): 6 s each on one H100 GPU, summing to 47 s.", "r²SCAN+rVV10 single point, 2 runs (17 atoms): 16 s (30 k-points) and 91 s (120 k-points) on 4 vCPUs (Intel Xeon 6975P-C).", "Together these used 26 vCPU-hours and 66 s of an H100.", "Its runs, timed or not, include those on the perfect crystal, but not any shared ones behind its element's energy."]}}